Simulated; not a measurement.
{"series": "Responses to fields and strains: AlN with 12 Zn on cation sites and 6 X on cation sites, in a cell of 48 formula units, stress-free", "what_changes": "the element X", "about": "These values are gathered from the members' own records, and the series may have further members that aren't given here. A pair of members is compared in the methods that have both. The methods disagree on it if two put it in opposite orders, each by more than any stated margin, and it's otherwise too close to tell if one is within that margin. Signs are counted likewise. A percentage is null where the mean size is within the margin. Agreement between methods doesn't show that they're right.", "quantities": [{"quantity": "the wurtzite phase's static permittivity along c", "methods_and_checks": ["DFT, for one domain at 0 K, from structures that the learned potential PET-MAD proposed. Each functional has its own relaxations. Against measurements, the static permittivity of stress-free cells in r²SCAN+rVV10 had errors of −35 to +15% (9 values) in AlN and its alloys."], "members": [{"member": "Ta", "r²SCAN+rVV10": 12.16, "r²SCAN": 12.16, "PBEsol": 13.17, "LDA": 13.01, "HSE06": 11.99}, {"member": "V", "note": "No value in r²SCAN+rVV10. Its gap is under 0.3 eV, so no response was calculated.", "HSE06": 13.13}]}, {"quantity": "the wurtzite phase's e33, in C/m²", "methods_and_checks": ["DFT, for one domain at 0 K, from structures that the learned potential PET-MAD proposed. Each functional has its own relaxations. Against measurements, the constants e of stress-free cells in r²SCAN+rVV10 had errors of −13 to +24% (14 values) in AlN and its alloys."], "members": [{"member": "Ta", "r²SCAN+rVV10": 1.73, "r²SCAN": 1.62, "PBEsol": 1.83, "LDA": 1.98, "HSE06": 1.68}, {"member": "V", "note": "No value in r²SCAN+rVV10. Its gap is under 0.3 eV, so no response was calculated.", "HSE06": 1.27}]}, {"quantity": "the wurtzite phase's d33 with its plane clamped, in pm/V", "methods_and_checks": ["DFT, for one domain at 0 K, from structures that the learned potential PET-MAD proposed. Each functional has its own relaxations. Against measurements, the constants d of stress-free cells in r²SCAN+rVV10 had errors of −22 to +28% (9 values) in AlN and its alloys."], "members": [{"member": "Ta", "r²SCAN+rVV10": 6.1, "r²SCAN": 5.74, "PBEsol": 7.02, "LDA": 7.23, "HSE06": 6.11}, {"member": "V", "note": "No value in r²SCAN+rVV10. Its gap is under 0.3 eV, so no response was calculated.", "HSE06": 4.21}]}, {"quantity": "the wurtzite phase's thickness coupling kt², in %", "methods_and_checks": ["DFT, for one domain at 0 K, from structures that the learned potential PET-MAD proposed. Each functional has its own relaxations. Against measurements, the coupling of stress-free cells in r²SCAN+rVV10 had errors of −4 to +94% (7 values) in AlN and its alloys."], "members": [{"member": "Ta", "r²SCAN+rVV10": 8.9, "r²SCAN": 7.9, "PBEsol": 9.9, "LDA": 11.0, "HSE06": 8.8}, {"member": "V", "note": "No value in r²SCAN+rVV10. Its gap is under 0.3 eV, so no response was calculated.", "HSE06": 4.4}]}, {"quantity": "the wurtzite phase's C33, in GPa", "methods_and_checks": ["DFT, for one domain at 0 K, from structures that the learned potential PET-MAD proposed. Each functional has its own relaxations. Against measurements, the stiffness of stress-free cells in r²SCAN+rVV10 had errors of −16 to +14% (19 values) in AlN and its alloys."], "members": [{"member": "Ta", "r²SCAN+rVV10": 283.0, "r²SCAN": 282.0, "PBEsol": 260.0, "LDA": 273.0, "HSE06": 275.0}, {"member": "V", "note": "No value in r²SCAN+rVV10. Its gap is under 0.3 eV, so no response was calculated.", "HSE06": 301.0}]}]}